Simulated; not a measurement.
{"formula": "K2Tl(HF2)F4", "space_group": "P-1", "property": "relaxed structure and formation energy", "method": {"name": "r²SCAN", "program": "our DFT code", "known_error": "On oxides and halides in our tests, it missed measured formation enthalpies by 0.07 eV per atom and volumes by 1% on average. Its competing phases and elements may have used any of our builds. Put on one zero, their energies agreed within 0.13 meV per atom in nine of ten, but about one magnetic run in fifty ended in another state."}, "notes": ["The values with spin–orbit coupling rest on a further run, with no atom moved. All the others leave it out. In our tests on six compounds, our DFT code and VASP differed by 0.01 eV per atom on average in the coupling's effect on the formation energy.", "The hull is built from a list of measured and predicted phases of these elements, in the same method. Most of those were relaxed by a learned potential and then loosely by DFT, which in a few left the potential's cell as it was.", "Without spin–orbit coupling, which lowers free atoms of Tl, Pb, Bi and Po, the cohesive energy is too high.", "A label such as F1 counts that element's sites, in the structure's order.", "The formation energy is relative to bcc K, hcp Tl, H₂ molecules and F₂ molecules.", "Our list of phases has no other structure of this formula, so none was compared.", "The gap of a halide in r²SCAN is typically 25 to 35% too narrow, by our tests."], "caution": "Some of these results are doubtful; see the notes after them.", "structure": {"cell": {"a": 3.878, "b": 7.096, "c": 6.309, "alpha": 118.59, "beta": 91.47, "gamma": 99.61}, "sites": [["K", "2i", 0.4017, 0.6888, 0.3033], ["Tl", "1a", 0, 0, 0], ["H", "1g", 0, 0.5, 0.5], ["F", "2i", 0.1127, 0.3465, 0.4354], ["F", "2i", 0.1019, 0.2849, 0.9653], ["F", "2i", 0.5043, 0.0342, 0.2203]], "relaxed_in": "r²SCAN", "before_relaxation": {"source": "a calculated one from the Alexandria database", "space_group": "P-1", "cell": {"a": 5.061, "b": 6.317, "c": 6.334, "alpha": 112.6, "beta": 106.5, "gamma": 101.22}, "sites": [["K", "2i", 0.4489, 0.6794, 0.2913], ["Tl", "1a", 0, 0, 0], ["H", "1g", 0, 0.5, 0.5], ["F", "2i", 0.0945, 0.3704, 0.3837], ["F", "2i", 0.1255, 0.2637, 0.8765], ["F", "2i", 0.4365, 0.0682, 0.23]]}}, "values": {"formation_energy_eV_per_atom": -2.372, "energy_above_hull_meV_per_atom": 52, "cohesive_energy_eV_per_atom": 3.51, "band_gap_eV": 3.63, "gap_is_direct": false, "least_direct_gap_eV": 3.82, "density_g_per_cm3": 4.43, "volume_Å3_per_atom": 14.92, "magnetic_order": "none", "formation_energy_with_spin_orbit_eV_per_atom": -2.358, "band_gap_with_spin_orbit_eV": 3.62, "least_direct_gap_with_spin_orbit_eV": 3.81, "dimensions_of_bonding": 3, "is_polar": false, "nearest_neighbours_Å": {"H–F": 1.13, "Tl–F": 2.11, "K–F": 2.59}, "neighbours": {"K": "8 F at 2.59 to 2.99 Å", "Tl": "8 F at 2.11 to 2.63 Å", "H": "2 F at 1.13 Å (180° apart)", "F1": "1 H at 1.13 Å, 3 K (1 at 2.59, 1 at 2.68 and 1 at 2.99 Å) and 1 Tl at 2.63 Å", "F2": "1 Tl at 2.11 Å and 3 K (2 at 2.64 and 1 at 2.65 Å)", "F3": "2 Tl at 2.28 and 2.38 Å (113° apart) and 2 K at 2.66 and 2.71 Å"}, "shortest_distances_of_other_pairs_Å": {"K–K": 3.66, "Tl–Tl": 3.88}, "lowest_mixture_of_other_formulas": [{"formula": "K2TlF5", "space_group": "Pnma", "share_of_atoms": 0.48, "formation_energy_eV_per_atom": -2.596, "structure_is_from": "Alexandria"}, {"formula": "K2(HF)4(HF2)F", "space_group": "P2_1/c", "share_of_atoms": 0.28, "formation_energy_eV_per_atom": -2.137, "structure_is_from": "the Materials Project"}, {"formula": "KTlF4", "space_group": "P3_1", "share_of_atoms": 0.24, "formation_energy_eV_per_atom": -2.416, "structure_is_from": "the Materials Project"}], "energy_above_that_mixture_meV_per_atom": 52}, "notes_on_the_results": {"notes": ["DFT reaches this structure both by itself and after a learned potential has taken the relaxation's first steps. No distortion of lower symmetry was looked for, except any that an order of spins or orbitals brings, so the crystal may be unstable against one.", "The crystal's relaxation moved far from the starting structure.", "Through its 8 F, Tl shares edges with 2 Tl. That count leaves out K.", "No moments survive from a start with parallel spins.", "The band gap is indirect, from the zone-boundary point k = (0.5, −0.5, 0) to Γ. The least direct gap lies at Γ. Here k is in the reciprocal axes of the conventional cell."]}, "run_times": {"relaxation_and_ground_state": ["The learned potential PET-MAD, first guess at the structure, which DFT may not use (10 atoms): 16 s on 4 vCPUs (AMD EPYC).", "Our DFT code, r²SCAN single point, 3 runs (10 atoms): from 4 s (45 k-points) to 10 s (72 k-points, spin-polarised) on 4 vCPUs (AMD EPYC), summing to 20 s.", "Our DFT code, r²SCAN single point (10 atoms, 300 k-points): 8 s on 16 vCPUs (Intel Xeon).", "Our DFT code, r²SCAN relaxation (10 atoms, 60 k-points, 7 steps): 4 s on 16 vCPUs (AMD EPYC).", "Our DFT code, r²SCAN relaxation, 2 runs (10 atoms): 4 s (45 k-points, 2 steps) and 10 s (36 k-points, 13 steps) on 4 vCPUs (AMD EPYC).", "Our DFT code, r²SCAN single point with band energies (10 atoms, 72 k-points, bands at 232 k-points): 3 s on 16 vCPUs (AMD EPYC).", "Our DFT code, r²SCAN single point with band energies, 2 runs (10 atoms, 72 k-points): 5 s (bands at 15 k-points) and 6 s (bands at 29 k-points) on 4 vCPUs (AMD EPYC).", "Our DFT code, r²SCAN+SOC single point with band energies (10 atoms, 45 k-points, bands at 13 k-points): 6 s on 16 vCPUs (Intel Xeon).", "Together these used 9.7 vCPU-minutes."]}}